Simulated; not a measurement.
{"formula": "Ce3PN5", "space_group": "I4/mcm", "property": "band gap", "method": {"name": "HSE06, without phonons or spin–orbit coupling", "program": "dft", "known_error": "We have no test on such magnets, and in our tests on 44 magnetic insulators of 3d metals HSE06 missed the measured gap by 0.7 eV on average."}, "notes": ["The least direct gap is taken within one spin.", "HSE06's band edges were sought on its k-mesh, at points where the ground state's bands lie at or near their edges, and where its own levels pointed to a narrower gap. So a place that symmetry doesn't fix is usually taken from those bands, and is only rough.", "Coordinates of k are in the reciprocal axes of the conventional cell.", "The remaining notes are on the crystal's structure and ground state.", "r²SCAN leaves the 4f electron of trivalent Ce at the Fermi level, which can make an insulator a metal. A partly filled 4f shell has several states in r²SCAN, and a calculation can end in one that is up to 0.1 eV per atom above the lowest.", "r²SCAN can choose the wrong magnetic order, or give one to a crystal that really has none."], "caution": "Some of these results are doubtful; see the notes after them.", "structure": {"cell": {"a": 6.651, "c": 10.865}, "sites": [["Ce", "4a", 0, 0, 0.25], ["Ce", "8h", 0.179, 0.679, 0], ["P", "4b", 0, 0.5, 0.25], ["N", "4c", 0, 0, 0], ["N", "16l", 0.1361, 0.6361, 0.3462]], "relaxed_in": "r²SCAN", "starting_structure": "a calculated one from the Alexandria database"}, "values": {"band_gap_eV": 0.2, "gap_type": "indirect", "valence_top_at": "near k = (0.25, 0.25, 0)", "conduction_bottom_at": "near k = (0.33, 0.25, 0.83)", "least_direct_gap_eV": 0.23, "least_direct_gap_at": "near k = (0.33, 0.25, 0.83)"}, "ground_state": {"method": "r²SCAN", "program": "dft", "energy_above_hull_meV_per_atom": 0, "band_gap_eV": 0.12, "magnetic_order": "ferromagnetic"}, "notes_on_the_results": {"notes": ["Both edges belong to the majority spin.", "HSE06's state is the lower of two that were found with the d or f orbitals filled differently, by 3 meV per atom."]}, "run_times": {"this_property": ["HSE06 single point with band energies, 3 runs (18 atoms, 32 k-points, spin-polarised): from 5.0 min (bands at 5 k-points) to 45 min (bands at 16 k-points) on 16 vCPUs, summing to 81 min.", "PBEsol+U single point, 2 runs (18 atoms, 16 k-points, spin-polarised): 33 s to 2.3 min each on 4 vCPUs (Intel Xeon).", "PBEsol+U search for the lowest filling of the orbitals (18 atoms, 16 k-points, spin-polarised, light settings): 15 min on 4 vCPUs (Intel Xeon).", "Together these used 23 vCPU-hours."]}}